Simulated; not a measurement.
{"formula": "Sr6Au5", "space_group": "Immm", "property": "plasma frequency and Fermi velocity", "method": {"name": "r²SCAN", "program": "The DFT code and BoltzTraP2 26.3.1", "known_error": "In our tests on 28 metals, its plasma frequencies missed the measured ones by 13% in the median and were mostly too high, most of all in the magnets Fe and FeSn, at 1.7 and 2.6 times the measured."}, "notes": ["BoltzTraP2 interpolated the bands from 2002 irreducible k-points. The sums over the Fermi surface are at 300 K, without spin–orbit coupling. The plasma frequency is Drude's, unscreened. All electrons are taken to have one mean free path λ, which isn't calculated. Correlations that make electrons heavier are left out."], "structure": {"cell": {"a": 5.365, "b": 7.631, "c": 16.172}, "sites": [["Sr", "4g", 0, 0.2449, 0], ["Sr", "8l", 0, 0.2527, 0.3316], ["Au", "2b", 0, 0.5, 0.5], ["Au", "4i", 0, 0, 0.1671], ["Au", "4j", 0.5, 0, 0.3372]], "relaxed_in": "r²SCAN", "starting_structure": "a calculated one from the Alexandria database"}, "values": {"plasma_frequency_eV": 3.33, "rms_fermi_velocity_1e5_m_per_s": 4.23, "resistivity_times_mean_free_path_1e-16_ohm_m2": 20.0, "lowest_plasma_frequency_eV": 2.82, "highest_plasma_frequency_eV": 3.89, "resistivity_times_mean_free_path_along_best_axis_1e-16_ohm_m2": 16.4, "resistivity_times_mean_free_path_along_worst_axis_1e-16_ohm_m2": 25.4}, "ground_state": {"method": "r²SCAN", "program": "dft", "energy_above_hull_meV_per_atom": 62, "magnetic_order": "none"}, "notes_on_the_results": {"notes": ["The plasma frequency is 3.89 eV along b, 3.19 along c and 2.82 along a, with a root mean square of 3.33. On their own k-mesh, these sums have 0.72 states per eV and atom at the Fermi level.", "The resistivity times λ is 16.4 × 10⁻¹⁶ Ω m² along b, 20.1 along c and 25.4 along a, with a harmonic mean of 20.0."]}, "run_times": {"this_property": ["r²SCAN single point with band energies, 10 runs (11 atoms, 135 k-points): from 12 s (bands at 48 k-points) to 48 s (bands at 320 k-points) on 16 vCPUs (Intel Xeon), summing to 5.5 min.", "BoltzTraP2, band interpolation and Boltzmann transport, 5 runs (11 atoms, 6 bands): from 2 s (48 irreducible k-points) to 22 s (2,002 irreducible k-points) on 4 vCPUs (AMD EPYC), summing to 33 s.", "Together these used 90 vCPU-minutes."]}}